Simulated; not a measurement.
{"formula": "LiCaBi", "space_group": "Pnma", "property": "Bader charges", "method": {"name": "r²SCAN+rVV10, with Bader's analysis of the density", "program": "our DFT code", "known_error": "In our tests on over 100 crystals, our DFT code's and VASP's mean charges of an element differed by 0.01 e in the median, and by about 0.3 e at most, in perchlorates, where our DFT code's match a calculation with all the electrons."}, "notes": ["A Bader charge is not an oxidation state: in a salt it's usually smaller, and in an alloy it also counts how the atoms share the space.", "Our own script averages the atoms' charges, and gives any maximum of the density on a bond between two like atoms of a non-metal or metalloid to those atoms.", "The values leave out spin–orbit coupling.", "The remaining notes are on the crystal's structure and ground state.", "The ground state's two gaps alone don't show whether spin–orbit coupling has inverted the bands.", "Without spin–orbit coupling, the gap in r²SCAN+rVV10 of a compound of Pb, Bi or Po can be far wider than the real one, as it is in PbTe and Bi₂Te₃.", "With spin–orbit coupling a gap in r²SCAN+rVV10 is usually too narrow, unless the bands are inverted, so it needn't be nearer the real one than the gap without."], "structure": {"cell": {"a": 7.752, "b": 4.698, "c": 8.441}, "sites": [["Li", "4c", 0.1513, 0.25, 0.072], ["Ca", "4c", 0.0105, 0.25, 0.7026], ["Bi", "4c", 0.2679, 0.25, 0.4001]], "relaxed_in": "r²SCAN+rVV10", "starting_structure": "a calculated one from the Materials Project"}, "values": {"mean_charges_e": {"Li": 0.85, "Ca": 1.38, "Bi": -2.24}, "mean_basin_volumes_Å3": {"Li": 3.9, "Ca": 15.9, "Bi": 57.0}}, "ground_state": {"method": "r²SCAN+rVV10", "program": "our DFT code", "energy_above_hull_meV_per_atom": 0, "magnetic_order": "none"}, "run_times": {"this_property": ["Our DFT code, r²SCAN+rVV10 single point with Bader charges (12 atoms, 128 k-points): 23 s on 4 vCPUs (AMD EPYC)."]}}